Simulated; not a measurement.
{"material": "amorphous Al₆₁La₂₈Zr₁₁ oxide", "family": "amorphous high-κ oxides", "design": {"base": "Al", "second": "La", "second_percent": 28, "third": "Zr", "third_percent": 11, "fourth": null, "fourth_percent": 0, "nitrogen": 0}, "nominal_atomic_percent": {"Al": 23.87, "La": 10.96, "O": 60.86, "Zr": 4.31}, "method": "One cell of this glass, which learned potentials quenched from the melt and DFT then relaxed. One cell's values scatter about the glass's. Springs kept the hot anions from pairing. So fast a quench leaves more disorder than a real glass has, and the composition may really crystallise or unmix. VASP then calculated the cells in r²SCAN+rVV10 at one k-point, without spin. A cell counts as relaxed if no force is over 0.15 eV/Å. A learned potential proposes how the ions follow a strain or a field, and directions in which it slides are pinned. That can leave one cell's modulus a fifth too high. The moduli are Voigt's averages, an upper bound. Neighbours are counted within 1.32 times the cation's usual distance to its three nearest anions, and their means are over the cations. The mean bond length averages each kind of bond's median. The formation energy is from the elements' crystals and molecules, whose runs had their own cutoff and k-meshes, with no correction. The electrons' responses are plain r²SCAN's. The spectrum is of independent electrons on a finer mesh, with the empty bands raised by HSE06's shift. Tauc's line is fitted where α is 30,000 to 200,000 per cm, and no gap is given where it ends well below the cells' lowest transitions. The index is at 633 nm, from ε∞ in a finite field, with that spectrum's dispersion.", "check_against_measurements": {"summary": "Against measurements on dense films and bulk glasses of oxides and oxynitrides, this method's mean error, and its root-mean-square error in a change, were: density 1% low and 5% (45 cases); Young's modulus 18% low and 21% (29 cases); index 1% high and 3% (34 cases); dielectric constant κ 3% low and 37% (76 cases); Tauc gap 13% low and 23% (31 cases, and 1 with no value). Over amorphous materials of all sorts, they were 1% high and 2% for 50 bond lengths, and 1% high and 13% for 53 coordination numbers. No formation energy or thermal conductivity was compared.", "properties": {"density": {"bar": "met", "least_change_taken_as_resolved": "12%"}, "Young's modulus": {"bar": "missed, with an error in a change of 21% (23% among films), against a bar of 11% and 64% for predicting no change", "least_change_taken_as_resolved": "26%"}, "refractive index": {"bar": "missed, with an error in a change of 4.1% among films, against a bar of 3.5% and 19% for predicting no change", "least_change_taken_as_resolved": "7%"}, "dielectric constant κ": {"bar": "missed, with an error in a change of 37% (45% among films), against a bar of 15% and 90% for predicting no change", "least_change_taken_as_resolved": "57%"}, "Tauc gap": {"bar": "missed, with an error in a change of 23%, against a bar of 9% and 39% for predicting no change", "least_change_taken_as_resolved": "26%"}, "mean bond length": {"bar": "missed, with an error in a change of 2.7% among films, against a bar of 2% and 22% for predicting no change", "least_change_taken_as_resolved": "4%"}, "mean coordination number": {"bar": "missed, with an error in a change of 13% (15% among films), against a bar of 10% and 69% for predicting no change", "least_change_taken_as_resolved": "17%"}}}, "atoms_in_the_cell": {"Al": 25, "La": 11, "O": 62, "Zr": 4}, "density_g_per_cm3": 4.473, "youngs_modulus_gpa": 113.568, "mean_coordination": 5.35, "mean_bond_length_angstrom": 2.083, "formation_energy_ev_per_atom": -3.467, "static_dielectric_constant": 14.907, "refractive_index": 1.841, "tauc_gap_ev": 5.938, "bulk_modulus_gpa": 90.105, "shear_modulus_gpa": 44.021, "electronic_dielectric_constant": 3.317, "hse06_gap_between_levels_at_gamma_ev": 5.583, "failures": [], "structure_from_the_learned_potential": {"cubic_cell_side_angstrom": 10.955, "positions_angstrom": {"Al": [[2.926, 2.275, 6.463], [7.177, 5.241, 4.932], [1.063, 10.498, 6.253], [10.0, 1.863, 7.057], [1.448, 0.857, 8.753], [9.035, 6.829, 3.38], [3.374, 8.439, 4.708], [6.584, 0.141, 9.728], [6.007, 8.797, 4.216], [7.963, 7.648, 6.213], [2.583, 3.484, 4.095], [4.9, 8.772, 10.796], [3.21, 6.83, 9.414], [6.142, 7.094, 2.249], [5.034, 3.95, 3.163], [10.258, 4.464, 8.962], [6.424, 1.24, 2.72], [4.727, 4.985, 0.269], [0.374, 4.972, 3.133], [5.61, 3.043, 9.589], [0.273, 1.895, 4.271], [8.572, 2.126, 9.68], [1.928, 9.237, 10.378], [10.111, 4.501, 5.787], [9.289, 1.124, 1.563]], "La": [[0.97, 6.958, 6.691], [7.414, 6.836, 9.5], [4.37, 9.847, 7.298], [7.898, 4.455, 1.257], [0.003, 6.679, 0.269], [0.733, 9.601, 2.809], [6.455, 2.091, 6.551], [3.585, 1.182, 0.764], [9.78, 9.75, 8.656], [8.629, 10.769, 4.626], [4.448, 5.508, 6.441]], "O": [[7.367, 6.115, 3.382], [5.661, 1.441, 10.467], [0.229, 9.01, 6.779], [3.581, 9.895, 10.48], [8.468, 4.235, 5.366], [2.29, 9.914, 5.022], [0.85, 10.434, 9.778], [5.282, 5.352, 1.9], [8.465, 7.986, 7.825], [4.289, 1.227, 6.022], [0.819, 4.675, 9.822], [9.633, 8.136, 2.367], [0.086, 0.59, 7.566], [1.335, 5.784, 1.927], [7.101, 9.023, 5.546], [4.66, 9.737, 4.775], [4.535, 3.28, 8.157], [0.981, 3.346, 3.328], [6.157, 4.731, 10.269], [7.202, 2.789, 8.819], [6.045, 0.057, 8.072], [6.336, 2.968, 2.296], [7.334, 6.956, 0.88], [8.554, 1.006, 6.614], [2.233, 7.785, 3.559], [2.028, 1.756, 4.941], [1.777, 7.825, 9.279], [4.769, 7.703, 9.32], [6.783, 6.31, 6.299], [9.877, 1.618, 3.117], [9.212, 7.276, 5.053], [9.971, 10.479, 1.225], [4.963, 0.311, 2.498], [2.26, 0.291, 2.541], [3.0, 3.906, 5.773], [10.942, 0.166, 4.908], [3.329, 7.623, 6.267], [9.231, 8.298, 10.49], [8.982, 2.46, 0.419], [3.321, 5.994, 0.021], [2.006, 1.852, 10.138], [4.028, 3.445, 10.785], [9.853, 2.761, 8.612], [5.751, 4.233, 4.778], [9.757, 5.428, 2.461], [8.339, 0.386, 9.727], [10.634, 2.81, 5.741], [2.411, 10.895, 7.527], [6.497, 9.532, 10.64], [4.92, 7.395, 3.863], [0.287, 5.469, 4.82], [1.549, 8.408, 0.931], [4.718, 7.856, 1.318], [3.389, 4.986, 3.435], [3.877, 2.56, 3.278], [6.958, 8.734, 2.762], [1.84, 2.505, 7.804], [6.789, 1.097, 4.437], [9.143, 5.271, 10.08], [7.726, 0.33, 1.937], [2.939, 5.569, 8.248], [10.389, 5.217, 7.385]], "Zr": [[3.612, 0.515, 4.063], [2.525, 3.684, 9.293], [3.156, 6.628, 2.227], [8.313, 9.212, 1.139]]}}, "structure_relaxed_by_dft": {"cubic_cell_side_angstrom": 10.973, "positions_angstrom": {"Al": [[3.035, 2.145, 6.725], [7.226, 5.246, 4.943], [1.045, 10.633, 6.263], [9.977, 1.904, 7.054], [1.379, 0.968, 8.769], [9.084, 6.827, 3.397], [3.255, 8.567, 4.729], [6.589, 0.095, 9.777], [6.0, 8.773, 4.217], [7.955, 7.664, 6.227], [2.615, 3.427, 4.248], [4.935, 8.77, 10.849], [3.32, 6.8, 9.407], [6.174, 7.074, 2.272], [5.061, 3.924, 3.179], [10.253, 4.482, 8.979], [6.423, 1.24, 2.668], [4.733, 4.953, 0.265], [0.452, 4.996, 3.183], [5.528, 2.934, 9.609], [0.294, 1.908, 4.281], [8.516, 2.149, 9.675], [1.952, 9.235, 10.323], [10.151, 4.531, 5.808], [9.305, 1.125, 1.532]], "La": [[0.916, 7.021, 6.819], [7.426, 6.825, 9.506], [4.345, 9.926, 7.3], [7.923, 4.469, 1.253], [0.037, 6.664, 0.303], [0.709, 9.68, 2.74], [6.458, 2.137, 6.504], [3.537, 1.173, 0.746], [9.784, 9.79, 8.705], [8.616, 10.826, 4.593], [4.357, 5.631, 6.118]], "O": [[7.426, 6.077, 3.362], [5.668, 1.379, 10.542], [0.299, 9.106, 6.844], [3.606, 9.886, 10.493], [8.501, 4.238, 5.417], [2.268, 10.021, 5.062], [0.916, 10.449, 9.686], [5.231, 5.321, 1.927], [8.505, 8.009, 7.828], [4.377, 1.149, 5.976], [0.809, 4.793, 9.791], [9.641, 8.176, 2.416], [0.041, 0.629, 7.578], [1.425, 5.785, 1.969], [7.1, 9.042, 5.542], [4.631, 9.712, 4.712], [4.357, 2.859, 8.21], [1.034, 3.367, 3.397], [6.147, 4.671, 10.272], [7.118, 2.744, 8.801], [6.051, 10.909, 8.13], [6.347, 2.972, 2.269], [7.331, 6.919, 0.88], [8.539, 1.035, 6.595], [2.298, 7.911, 3.456], [2.046, 1.745, 5.012], [1.889, 7.815, 9.226], [4.858, 7.709, 9.377], [6.762, 6.328, 6.288], [9.955, 1.607, 3.07], [9.207, 7.231, 5.087], [9.976, 10.501, 1.16], [4.948, 0.329, 2.472], [2.236, 0.337, 2.544], [3.164, 3.756, 5.9], [10.926, 0.188, 4.911], [3.219, 7.7, 6.246], [9.251, 8.283, 10.514], [8.952, 2.461, 0.398], [3.353, 6.009, 0.03], [1.926, 1.903, 10.181], [4.018, 3.425, 10.784], [9.8, 2.794, 8.617], [5.829, 4.204, 4.767], [9.851, 5.455, 2.482], [8.333, 0.402, 9.731], [10.643, 2.829, 5.738], [2.461, 0.284, 7.467], [6.539, 9.527, 10.722], [5.008, 7.301, 3.881], [0.344, 5.502, 4.872], [1.439, 8.476, 0.842], [4.743, 7.85, 1.353], [3.416, 5.02, 3.657], [3.878, 2.58, 3.287], [6.965, 8.726, 2.763], [1.684, 2.647, 7.83], [6.789, 1.125, 4.391], [9.135, 5.252, 10.117], [7.754, 0.319, 1.951], [3.161, 5.514, 8.25], [10.362, 5.248, 7.411]], "Zr": [[3.624, 0.545, 4.067], [2.494, 3.717, 9.292], [3.245, 6.599, 2.289], [8.323, 9.211, 1.144]]}}, "run_times": ["melt and quench on the learned potential PET-MAD-S 1.6 (with VASP's single points, to correct its pressure), 6 runs (97 to 102 atoms): 5,847 to 7,440 s each on 4 vCPUs (AMD EPYC).", "r²SCAN+rVV10 relaxation in VASP, 6 runs (97 to 102 atoms): 411 to 1,992 s each on 16 vCPUs (AMD EPYC, Intel Xeon).", "r²SCAN response to a field in VASP, 4 runs (97 to 102 atoms): 988 to 3,258 s each on 16 vCPUs (AMD EPYC, Intel Xeon).", "r²SCAN+rVV10 force constants in VASP, 4 runs (97 to 102 atoms): 850 to 1,097 s each on 16 vCPUs (AMD EPYC, Intel Xeon).", "r²SCAN+rVV10 elastic constants in VASP, 6 runs (97 to 102 atoms): 758 to 1,566 s each on 16 vCPUs (AMD EPYC, Intel Xeon).", "HSE06 levels in VASP, 4 runs (97 to 102 atoms): 271 to 574 s each on 16 vCPUs (AMD EPYC).", "r²SCAN optical spectrum in VASP, 4 runs (97 to 102 atoms): 503 to 1,122 s each on 16 vCPUs (AMD EPYC, Intel Xeon)."]}